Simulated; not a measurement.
{"formula": "YMgScS4", "space_group": "Imma", "property": "large polarons", "method": {"name": "r²SCAN, by Fröhlich's model and Feynman's solution of it, from the band masses, the Born charges and the vibrations at Γ", "program": "dft", "known_error": "In our tests on six simple semiconductors and halides, the electrons' coupling lay within 20% of the value that follows from measurements in five (listed by Devreese, arXiv:cond-mat/0004497) and was half of it in CuCl (whose measured phonon we took from memory), and holes, edges of d or f bands and compounds of Pb, Bi or Po weren't tested."}, "notes": ["Masses are in electron masses, at the polar phonons' energy from each band edge, and α is the Fröhlich coupling. The model leaves out short-range forces, which can trap a carrier whatever its α.", "The remaining notes are on the crystal's structure and ground state.", "The gap in r²SCAN is typically 20 to 30% too narrow, by our tests."], "structure": {"cell": {"a": 7.642, "b": 7.774, "c": 10.908}, "sites": [["Y", "4a", 0, 0, 0], ["Mg", "4e", 0, 0.25, 0.6256], ["Sc", "4c", 0.25, 0.25, 0.25], ["S", "8h", 0, 0.0197, 0.2496], ["S", "8i", 0.246, 0.25, 0.0124]], "relaxed_in": "r²SCAN", "starting_structure": "a calculated one from the Alexandria database"}, "values": {"electron_frohlich_coupling": 1.46, "electron_polaron_binding_meV": 66, "electron_polaron_mass_m_e": 0.77, "hole_frohlich_coupling": 2.04, "hole_polaron_binding_meV": 93, "hole_polaron_mass_m_e": 1.8, "mean_longitudinal_polar_phonon_meV": 44}, "ground_state": {"method": "r²SCAN", "program": "dft", "energy_above_hull_meV_per_atom": 16, "magnetic_order": "none"}, "notes_on_the_results": {"notes": ["ε∞ is 5.33 and ε₀ is 13.1, and 1/ε∞ − 1/ε₀, as a mean over directions, is 0.111. The longitudinal polar modes that screen most lie between 32 and 49 meV.", "Electrons, at Γ: the conductivity mass is 0.59, and α uses ⟨√m⟩² = 0.56. Summed over the polar modes, α is 1.46, and with a mean phonon of 44 meV the length √(ħ/2mω) is 12.4 Å. The polaron is bound by 66.1 meV, and its mass is 0.77.", "Holes, at Γ: the conductivity mass is 1.2, and α uses ⟨√m⟩² = 1.1, over 3 bands. Summed over the polar modes, α is 2.04, and with a mean phonon of 44 meV the length √(ħ/2mω) is 8.9 Å. The polaron is bound by 92.7 meV, and its mass is 1.8. The bands' mixing, which is left out, would make the polaron heavier. By direction and band, the masses run from about 0.31 to 2.3 or more, so one mass stands for them only roughly.", "Each band within 0.12 eV of an edge is calculated out to 0.4 Å⁻¹ from it, and interpolated smoothly between the calculated directions. The conductivity mass is from the carriers' mean squared speed in those bands, by Boltzmann's weights. Their kT is set to two fifths of the phonons' energy, so that a parabolic band's current would be carried at that energy.", "For the coupling and the range of masses, a band is taken as a parabola in each direction, which understates α and the polaron's mass where it flattens further out. Where it doesn't reach the phonons' energy, the parabola is fitted where it comes nearest to that, and is rough. In the coupling, a split-off band counts by its Boltzmann factor at 300 K, or is left out if it's over 0.04 eV away and flat in some direction. A polaron's mass is the conductivity mass times the factor that Feynman's whole solution gives for the ellipsoid that best fits its band."]}, "run_times": {"this_property": ["r²SCAN DFPT Γ-point phonons, permittivity and Born charges with their ground state (14 atoms, 48 k-points, further k-points of its own for the field's response): 44 s on 16 vCPUs (Intel Xeon).", "r²SCAN single point with band energies (14 atoms, 3×3×3 k-mesh, bands at 56 k-points): 10 s on 16 vCPUs (Intel Xeon).", "Together these used 14 vCPU-minutes."]}}